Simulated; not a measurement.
{"formula": "Cs3PbGe2Br9", "space_group": "P-3m1", "property": "spin–orbit splittings at the band edges", "method": {"name": "r²SCAN with spin–orbit coupling", "program": "dft", "known_error": "In our tests on 11 semiconductors with no atom heavier than tellurium, r²SCAN's split-off energies were typically 5% under the measured ones (in Carrier and Wei, arXiv:cond-mat/0403409), while its gaps are usually too narrow, and its spin splittings have had only one test against measurement (Sakano et al., arXiv:1205.3005)."}, "notes": ["The bands, and so the gap, were made self-consistent with spin–orbit coupling, with no atom moved.", "The crystal has an inversion, which with time reversal keeps every level twofold, so no band's spins are split.", "The remaining notes are on the crystal's structure and ground state.", "The ground state's two gaps alone don't show whether spin–orbit coupling has inverted the bands.", "Without spin–orbit coupling, the gap in r²SCAN+rVV10 of a compound of Pb, Bi or Po can be far wider than the real one, as it is in PbTe and Bi₂Te₃.", "With spin–orbit coupling a gap in r²SCAN+rVV10 is usually too narrow, unless the bands are inverted, so it needn't be nearer the real one than the gap without."], "caution": "Some of these results are doubtful; see the notes after them.", "values": {"r²SCAN_gap_without_the_coupling_eV": 0.99, "r²SCAN_gap_with_the_coupling_eV": 0.41, "valence_top_at": "A", "conduction_bottom_at": "A", "valence_spin_splitting_meV": 0, "valence_spin_splitting_coefficient_α_eV_Å": 0, "conduction_split_off_energy_eV": 0.76, "conduction_spin_splitting_meV": 0, "conduction_spin_splitting_coefficient_α_eV_Å": 0}, "structure": {"cell": {"a": 7.94, "c": 9.739}, "sites": [["Cs", "1a", 0, 0, 0], ["Cs", "2d", "1/3", "2/3", 0.3289], ["Pb", "1b", 0, 0, 0.5], ["Ge", "2d", "1/3", "2/3", 0.8425], ["Br", "3e", 0.5, 0, 0], ["Br", "6i", 0.1732, 0.8268, 0.6761]], "relaxed_in": "r²SCAN+rVV10", "starting_structure": "a calculated one from the Alexandria database"}, "ground_state": {"method": "r²SCAN+rVV10", "program": "dft", "energy_above_hull_meV_per_atom": 18, "magnetic_order": "none"}, "notes_on_the_results": {"notes": ["In so narrow a gap the coupling may have inverted the bands, which this calculation doesn't check.", "Without the coupling, the conduction edge at A has three levels within 13 meV. With it, the second pair of levels there lies 751 meV higher than the first, and the third 765 meV higher. That fits one threefold level which the crystal field has split, with a split-off energy of 758 meV, though the levels' orbitals weren't examined.", "Without the coupling, the valence edge isn't a threefold level that lies clear of the other bands, so it gets no split-off energy."]}, "run_times": {"this_property": ["r²SCAN single point, 2 runs (15 atoms): 19 s (18 k-points) and 38 s (100 k-points) on 4 vCPUs (Intel Xeon).", "r²SCAN single point with band energies (15 atoms, 4×4×4 k-mesh, bands at 38 k-points): 12 s on 16 vCPUs (Intel Xeon).", "r²SCAN single point with band energies (15 atoms, 4×4×4 k-mesh, bands at 3 k-points): 30 s on 4 vCPUs (Intel Xeon).", "r²SCAN+SOC single point with band energies (15 atoms, 36 k-points, with a search for the band edges over many further k-points): 22 s on 16 vCPUs (Intel Xeon).", "Together these used 15 vCPU-minutes."]}}